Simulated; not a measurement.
{"formula": "ScFe3B4", "space_group": "Cmcm", "property": "Bader charges", "method": {"name": "r²SCAN, with Bader's analysis of the density", "program": "our DFT code", "known_error": "In our tests on over 100 crystals, our DFT code's and VASP's mean charges of an element differed by 0.01 e in the median, and by about 0.3 e at most, in perchlorates, where our DFT code's match a calculation with all the electrons."}, "notes": ["Sites are numbered by element in the order of the structure's list, and are given only where an element's atoms differ by 0.05 e or more.", "A Bader charge is not an oxidation state: in a salt it's usually smaller, and in an alloy it also counts how the atoms share the space.", "Our own script averages the atoms' charges, and gives any maximum of the density on a bond between two like atoms of a non-metal or metalloid to those atoms.", "Electrons between the atoms, as in an electride, count as an atom's unless the density has a maximum there.", "The remaining notes are on the crystal's structure and ground state.", "r²SCAN puts the magnetic metals Cr, Fe and Co too low in energy beside many of their compounds, so one that has been made can seem unstable, most of all where that element is among its competing phases.", "r²SCAN can give a metal moments that are too large, or that the real one lacks, and can choose the wrong order."], "values": {"mean_charges_e": {"Sc": 1.6, "Fe": 0.11, "B": -0.48}, "charges_of_unlike_sites_e": {"Fe1": -0.08, "Fe2": 0.2, "B1": -0.61, "B2": -0.29, "B3": -0.52}, "mean_basin_volumes_Å3": {"Sc": 9.1, "Fe": 10.1, "B": 8.0}}, "structure": {"cell": {"a": 2.945, "b": 10.803, "c": 9.001}, "sites": [["Sc", "4a", 0, 0, 0], ["Fe", "4c", 0, 0.5022, 0.25], ["Fe", "8f", 0, 0.2869, 0.6077], ["B", "4c", 0, 0.1376, 0.25], ["B", "4c", 0, 0.8657, 0.25], ["B", "8f", 0, 0.3443, 0.118]], "relaxed_in": "r²SCAN", "starting_structure": "a guess, made by putting other elements into another crystal's structure, and relaxing or resizing it with learned potentials"}, "ground_state": {"method": "r²SCAN", "program": "our DFT code", "energy_above_hull_meV_per_atom": 205, "magnetic_order": "antiferromagnetic"}, "run_times": {"this_property": ["Our DFT code, r²SCAN single point with Bader charges (16 atoms, 648 k-points, spin-polarised): 3.8 min on 16 vCPUs (Intel Xeon)."]}}